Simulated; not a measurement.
{"molecule": "iPr", "what": "The cross section and rate for the ionisation of isopropyl radical by electrons, with its polarisability, in the gas", "formula": "C3H7", "smiles": "C[CH]C", "about": "Each species is calculated as one molecule in vacuum, in its lowest form found. Molecules are chosen to fill series, and some have never been made.", "series": ["The ions of hydrocarbon radicals, in the gas"], "method": {"structure": "The lowest form found of the neutral, a doublet, from starts that the learned potential OrbMol-v2 proposed. It was relaxed in ωB97X-D3(BJ), in PySCF.", "cross_section": "The binary-encounter-Bethe (BEB) model of Kim and Rudd (Phys. Rev. A 50, 3954), a formula with no fitted constant, on the binding and kinetic energies of Hartree–Fock orbitals from PySCF 2.15.1. Those are in def2-TZVP. The level with the largest share (100%) of the orbital that ωB97X-D3(BJ)'s ion lacks is moved to ωB97M-V's vertical ionisation energy, as is any that lies above that, and the others keep Hartree–Fock's energies, which are often too deep. The rates depend strongly on those levels, so they're rougher than the peak. It's the total over all the ions that a collision gives, but leaves out excitation followed by autoionisation. Orbitals of like energies are listed together.", "on_G₀W₀'s_levels": "The same sum, on ωB97X-D3(BJ)'s orbitals in that basis, with their binding energies from PySCF's G₀W₀ (density-fitted, by analytic continuation), and with no level moved. Each estimates a band of the photoelectron spectrum, without spin–orbit coupling, though beyond about 20 eV a real band often breaks up into satellites. Levels that DFT puts deeper than 40 eV only keep DFT's energies, and are marked so. A level's make-up is Löwdin's, in the free atoms' orbitals. Each spin has levels of its own, which only roughly stand for the ion's multiplets.", "dipole_and_polarisability": "ωB97M-V without its VV10 term, in PySCF, with all electrons in x2c-TZVPPall and diffuse functions. The polarisability is the electronic part alone, from the dipole in small static fields."}, "checks_against_measurements": ["On 13 measured peak cross sections of main-group molecules (etchants, CO2 and halides of Si, Ga, Ge and Sn), BEB on Hartree–Fock's levels is off by a mean of 1.54 Å² (20.6%), and it misses the limits that were set beforehand (20% in values, 50% in their differences, and 85% of those with the right sign). Its mean signed error is -9.8%, and its largest is 3.71 Å². Its differences between related molecules are 38% off, and 10 of the 11 that are clearly not zero have the right sign. On those 13, BEB on G₀W₀'s levels is off by 22.7%, and misses the limits too. On 7 more (alcohols, oxides of nitrogen and C2H2), which are too few to judge, the two are off by 12.5% and 20.6%, or 16.1% and 19.5% with a rough value for SiMe4.", "The rates, and the cross sections away from the peak, aren't checked.", "On 240 measured photoelectron bands up to 20 eV, of 50 small closed-shell molecules with no metal (matched in order), G₀W₀ is off by a mean of 0.24 eV (1.6%) and at most 1.0 eV, which passes the limit of 3% that was set beforehand. On 58 measured first bands of closed shells, many with heavy atoms, G₀W₀ is off by a mean of 0.15 eV (1.3%) and at most 0.5 eV, which passes the limit of 3% that was set beforehand. Radicals' aren't checked.", "On 16 measured polarisabilities (of hydrides, halides, three metallocenes and OsO4), ωB97M-V is off by a mean of 0.31 Å³ (3.6%), which passes the limit of 6% that was set beforehand, as do its trends. It had no case like this one, so this counts as unchecked."], "vertical_ionisation_energy_eV": {"ωB97M-V": 7.57, "PBE0-D3(BJ)": 7.73, "r²SCAN-D4": 7.78, "B2GP-PLYP-D3(BJ)": 7.67, "CCSD(T)": 7.73}, "Hartree–Fock_orbitals_[binding_eV,kinetic_eV,electrons]": [[8.9, 33.7, 1, "moved to the ionisation energy"], [13.3, 30.3, 2], [13.5, 33.9, 2], [14.3, 26.9, 1], [14.6, 26.6, 1], [15.2, 24.6, 1], [15.2, 28.8, 2], [16.5, 25.3, 2], [16.8, 26.1, 1], [20.1, 33.2, 1], [21.5, 34.2, 1], [25.4, 35.4, 2], [27.9, 35.5, 1], [28.9, 36.5, 1], [305.1, 435.9, 6]], "BEB_cross_section_Å²": {"8 eV": 0.0517, "10 eV": 0.306, "12 eV": 0.532, "15 eV": 1.04, "20 eV": 2.83, "30 eV": 5.58, "50 eV": 7.89, "70 eV": 8.37, "100 eV": 8.12, "200 eV": 6.4, "500 eV": 3.72, "1000 eV": 2.25}, "its_peak": {"eV": 74, "Å²": 8.37}, "BEB_rate_coefficient_for_Maxwellian_electrons_m³_per_s": {"kT = 2 eV": {"value": 3.3e-16, "with_the_methods'_highest_and_lowest_ionisation_energies": [3e-16, 3.3e-16]}, "kT = 3 eV": {"value": 2e-15, "with_the_methods'_highest_and_lowest_ionisation_energies": [1.8e-15, 2e-15]}, "kT = 5 eV": {"value": 1.1e-14, "with_the_methods'_highest_and_lowest_ionisation_energies": [1.1e-14, 1.1e-14]}, "kT = 10 eV": {"value": 5.7e-14, "with_the_methods'_highest_and_lowest_ionisation_energies": [5.6e-14, 5.7e-14]}}, "on_G₀W₀'s_levels": {"G₀W₀_levels_[binding_eV,kinetic_eV,electrons,make-up]": [[7.9, 33.8, 1, "80% C 2p"], [12.7, 30.9, 2, "57% C 2p, 40% H 1s"], [12.8, 34.5, 2, "74% C 2p, 24% H 1s"], [13.7, 27.5, 1, "60% C 2p, 38% H 1s"], [14.0, 27.4, 1, "58% C 2p, 39% H 1s"], [14.4, 29.5, 2, "70% C 2p, 26% H 1s"], [14.6, 24.7, 1, "64% C 2p, 32% H 1s"], [15.2, 24.8, 1, "68% C 2p, 27% H 1s"], [15.8, 26.6, 2, "68% C 2p, 26% H 1s"], [18.7, 34.3, 1, "35% C 2p, 32% H 1s"], [19.3, 34.9, 1, "33% H 1s, 33% C 2p"], [22.7, 36.3, 2, "48% C 2s, 33% H 1s"], [24.9, 36.7, 2, "66% C 2s, 25% H 1s"], [279.3, 435.5, 6, "99% C 1s", "DFT's"]], "BEB_cross_section_Å²": {"8 eV": 0.0141, "10 eV": 0.245, "12 eV": 0.459, "15 eV": 1.16, "20 eV": 3.2, "30 eV": 6.21, "50 eV": 8.6, "70 eV": 9.06, "100 eV": 8.75, "200 eV": 6.84, "500 eV": 3.96, "1000 eV": 2.39}, "its_peak": {"eV": 72, "Å²": 9.06}, "BEB_rate_coefficient_for_Maxwellian_electrons_m³_per_s": {"kT = 2 eV": 3e-16, "kT = 3 eV": 2e-15, "kT = 5 eV": 1.2e-14, "kT = 10 eV": 6.2e-14}, "agreement": "Its first level, at 7.87 eV, is 4% above ωB97M-V's vertical ionisation energy. Its peak is 8% above that on Hartree–Fock's levels, and its rate at kT = 3 eV is 1% above theirs."}, "in_ωB97M-V": {"dipole_moment_D": 0.22, "mean_polarisability_Å³": 6.1}, "atoms_in_ωB97X-D3(BJ)_Å": "C 0.000 0.000 0.000; C -1.337 0.184 -0.629; C -2.558 -0.361 0.025; H 0.160 -1.044 0.295; H 0.100 0.598 0.920; H 0.812 0.295 -0.669; H -1.444 0.890 -1.445; H -2.416 -1.408 0.322; H -2.802 0.189 0.948; H -3.432 -0.306 -0.627", "run_times": ["ωB97X-D3(BJ) relaxations of a neutral species, with its vibrations, and its single points in four functionals and with spin–orbit coupling, and its ions at that structure, its Hartree–Fock orbitals and its dipole in small fields, in PySCF (10 atoms): 272 s on 4 vCPUs (AMD EPYC).", "ωB97X-D3(BJ) single points of a neutral and its cation, with the neutral's Hartree–Fock orbitals and G0W0 levels, in PySCF (10 atoms): 19 s on 4 vCPUs (AMD EPYC)."]}